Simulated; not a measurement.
{"formula": "GaAlP2", "space_group": "I-42d", "property": "point defect", "of": {"defect": "Co on Ga's site"}, "method": {"name": "r²SCAN supercell at one k-point, searched from several starting structures in PBEsol, corrected for its size, and set against HSE06's band edges", "program": "VASP 6.6.1, with our DFT code for the band edges and the permittivity, and pydefect 0.10.1 for the correction", "known_error": "Twenty-nine levels of Ti to Cu, nearly all in tetrahedral semiconductors, were 0.2 eV from measured ones on average, but both in gaps of over 3.5 eV were 0.8 too high; formation energies were 0.5 eV off for Schottky and Frenkel pairs, nearly all in halides, and a like calculation of neutral oxygen vacancies was 0.8 eV off."}, "notes": ["Where Co has a partly filled d or f shell, its levels are less sure, since r²SCAN misplaces such a shell.", "The remaining notes are on the crystal's structure and ground state.", "The gap in r²SCAN is typically 20 to 30% too narrow, by our tests."], "caution": "Some of these results are doubtful; see the notes after them.", "structure": {"cell": {"a": 5.465, "c": 10.935}, "sites": [["Ga", "4a", 0, 0, 0], ["Al", "4b", 0, 0, 0.5], ["P", "8d", 0.2496, 0.25, 0.125]], "relaxed_in": "r²SCAN", "starting_structure": "a calculated one from the Alexandria database"}, "values": {"host_band_gap_eV": 2.28, "stable_charges": [1, 0, -1], "transition_levels": [{"charges": "+1/0", "above_valence_band_eV": 0.18, "below_conduction_band_eV": 2.11}, {"charges": "0/-1", "above_valence_band_eV": 0.63, "below_conduction_band_eV": 1.65}], "formation_energy_with_fermi_level_at_valence_band_top_eV": {"+2": 1.92, "+1": 1.76, "0": 1.94, "-1": 2.57, "-2": 4.95}, "formation_energy_with_fermi_level_in_mid_gap_eV": 1.42, "growth_for_these_energies": {"favours_the_defect": "most", "chemical_potentials_from_elements_at_0_K_eV": {"Co": -0.3, "Ga": -0.34}, "in_equilibrium_with": ["solid GaP from the Materials Project", "solid CoP from the Materials Project"]}, "unpaired_electrons": {"+1": 1, "0": 2, "-1": 3}, "capture_of_a_carrier": {"charge_before": 0, "captures": "electron", "zero_phonon_line_eV": 1.65, "relaxation_energy_eV": 0.17, "mean_phonon_energy_meV": 40, "huang_rhys_factor": 4.1, "classical_barrier_to_nonradiative_capture_eV": 3.34, "emission_peak_if_radiative_eV": 1.49, "emission_width_at_300_K_eV": 0.24}}, "ground_state": {"method": "r²SCAN", "program": "our DFT code", "energy_above_hull_meV_per_atom": 4, "magnetic_order": "none"}, "notes_on_the_results": {"notes": ["Charges from +2 to −4 were calculated, in a supercell of 48 atoms whose images lie 10.2 Å apart. There, at one mean-value k-point, away from Γ, VASP relaxed 35 defect structures with PBEsol, and then, with r²SCAN, the best at each charge that the defect held. A relaxation stops, often at its first step in the second functional, once it is predicted to gain under 4 meV more in the first or 8 meV in the second, and that gain is counted. One that runs out of steps may have up to 50 meV left. The size correction (after Kumagai and Oba) uses a static permittivity of 10.4.", "Aligned by the mean electrostatic potential, HSE06's valence-band top lies 0.29 eV below r²SCAN's, and its conduction-band bottom 0.08 eV above r²SCAN's, whose gap is 1.92 eV with the supercell's settings. Unless it is said below, a deep level stays put while those edges move, so its depth changes by that edge's shift.", "At a charge of 0, with two unpaired electrons and 88% of the atoms' spin on one Co, it has 4 P at 2.28 Å, where Ga had 4 P at 2.37 Å. At a charge of −1, with three unpaired electrons and 88% of the atoms' spin on one Co, it has 4 P at 2.29 Å, where Ga had 4 P at 2.37 Å. At a charge of +1, with one unpaired electron and 83% of the atoms' spin on one Co, it has 4 P at 2.21 Å, where Ga had 4 P at 2.37 Å.", "These energies put the crystal 4 meV per atom above its competing phases of other formulas, which is within the functional's error, so it is taken as level with them, which narrows the chemical potentials' range or fixes them.", "At a charge of 0 the defect can capture an electron from the conduction-band bottom, which frees 1.65 eV. The atoms then move, by 1.1 amu^½ Å in mass-weighted distance, and give 0.17 eV to phonons, so the emission peaks at 1.49 eV. Of that relaxation, 0.05 eV is the correction for the cell's size, mostly for the ions' polarisation beyond it. The motion and its forces are only those within the cell. By the forces that set off that motion, the phonons' mean energy is 40 meV, and so the Huang–Rhys factor is 4.1. That makes the band 0.19 eV wide at half its height in the cold, and 0.24 eV at 300 K. The two states' parabolas cross 3.3 eV up, which is the classical barrier to capture without light. Any error in HSE06's gap passes into these energies. Stiff modes rule the phonons' mean energy, so the Huang–Rhys factor is a lower bound. This isn't the light of a transition within Co's own d or f shells, which wasn't calculated. In our tests in GaN, this method's emission peaks were 0.15 to 0.9 eV too low.", "With the Fermi level at the valence-band top, the formation energy is 12.00 eV at a charge of −4. By these runs that charge is never stable, and in a larger cell the defect may not keep it.", "At a charge of +2, where it isn't stable, the last carriers may be the band's own, which only so small a cell holds near the defect. The level (+1/0) lies inside r²SCAN's own valence band, and would leave the gap if it moved with that edge to HSE06's. An electron that might trap itself beside it wasn't sought. Only the nearest neighbours are listed, so longer bonds may be left out.", "Another form of this crystal is 1 meV per atom lower, so this one may be unstable to a distortion that this supercell can't hold."]}, "run_times": {"this_property": ["Our DFT code, r²SCAN single point (8 atoms, 75 k-points): 6 s on 4 vCPUs (AMD EPYC).", "Our DFT code, HSE06 single point with band energies (8 atoms, 75 k-points, bands at 3 k-points): 28 s on 16 vCPUs (AMD EPYC).", "Our DFT code, r²SCAN single point with band energies (8 atoms, 147 k-points, bands at 4 k-points): 9 s on 4 vCPUs (AMD EPYC).", "Our DFT code, r²SCAN DFPT Γ-point phonons, permittivity and Born charges with their ground state (8 atoms, 5×5×5 k-mesh, further k-points of its own for the field's response): 27 s on 16 vCPUs (AMD EPYC).", "pydefect, finite-size charge corrections, 40 runs: 1 to 3 s each on 4 vCPUs (AMD EPYC), summing to 86 s.", "Its runs, timed or not, include those on the perfect crystal, and any on an element, but not those behind its hull of competing phases."]}}